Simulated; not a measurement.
{"formula": "MgZr2O5", "space_group": "Cmcm", "property": "Seebeck coefficient against doping and temperature", "of": {"carriers": "electrons"}, "method": {"name": "Boltzmann equation at a constant relaxation time, on HSE06's bands with spin–orbit coupling, as our own script fitted them to its levels and r²SCAN's", "program": "The DFT code and BoltzTraP2 26.3.1", "known_error": "In our only tests with gaps over 1 eV in r²SCAN, on three oxides and TiCoSb, whose gaps reach 2.2 eV, it fell short of all 14 measured coefficients, typically by a third. Our checks add no k-points between the lines that a note describes, so a value can occasionally be off by several times what they show, above all where many bands cross near an edge, as in a supercell."}, "notes": ["Each mass is that of one parabolic band with as many electrons and the same conductivity or Seebeck coefficient.", "The values without an axis are for grains of all orientations side by side.", "While one sign of carrier conducts, the coefficient depends on how the relaxation time changes with energy, and not on its length. The second set of values has scattering in proportion to the density of states, which in doped crystals missed measurements by more, nearly always falling short, and sometimes had the wrong sign.", "The highest power factor is sought among the dopings of 10¹⁷ to 10²¹ per cm³ that give the coefficient the carriers' own sign, and leave the Fermi level within 0.5 eV of the gap.", "Doping only moves the Fermi level in the static crystal's bands, which is crude at 10²¹ per cm³. Phonon drag and polarons are left out, and whether the crystal can be so doped or so heated isn't calculated.", "The remaining notes are on the crystal's structure and ground state.", "The gap in r²SCAN is typically 20 to 30% too narrow, by our tests."], "values": {"net_doping_per_cm3": [1e+18, 1e+19, 1e+20, 1e+21], "seebeck_coefficient_microvolt_per_K": {"300 K": [-590, -392, -202, -62], "600 K": [-679, -480, -285, -111], "900 K": [-728, -530, -333, -147]}, "seebeck_coefficient_with_scattering_by_density_of_states_microvolt_per_K": {"300 K": [-542, -345, -159, -27], "600 K": [-626, -428, -233, -62], "900 K": [-673, -475, -278, -96]}, "seebeck_coefficient_by_axis_microvolt_per_K": {"a": {"300 K": [-588, -391, -202, -63], "600 K": [-680, -482, -287, -116], "900 K": [-732, -534, -337, -153]}, "b": {"300 K": [-591, -394, -204, -63], "600 K": [-678, -480, -284, -106], "900 K": [-719, -520, -323, -130]}, "c": {"300 K": [-594, -396, -206, null], "600 K": [null, null, null, null], "900 K": [null, null, null, -132]}}, "conductivity_over_relaxation_time_1e18_per_ohm_m_s": {"300 K": [0.017, 0.17, 1.7, 15], "600 K": [0.016, 0.16, 1.5, 13], "900 K": [0.014, 0.14, 1.3, 12]}, "conductivity_over_relaxation_time_by_axis_1e18_per_ohm_m_s": {"a": {"300 K": [0.036, 0.36, 3.6, 31], "600 K": [0.033, 0.33, 3.2, 29], "900 K": [0.029, 0.29, 2.9, 26]}, "b": {"300 K": [0.0085, 0.084, 0.84, 7.5], "600 K": [0.0077, 0.077, 0.76, 6.7], "900 K": [0.0066, 0.066, 0.65, 5.6]}, "c": {"300 K": [0.0068, 0.068, 0.68, null], "600 K": [null, null, null, null], "900 K": [null, null, null, 4.2]}}, "fermi_level_above_the_conduction_band_bottom_eV": {"300 K": [-0.11, -0.05, 0.02, 0.16], "600 K": [-0.28, -0.16, -0.04, 0.14], "900 K": [-0.48, -0.3, -0.12, 0.11]}, "conductivity_mass_in_electron_masses": {"300 K": [1.6, 1.6, 1.7, 1.9], "600 K": [1.8, 1.8, 1.8, 2.1], "900 K": [2.1, 2.1, 2.1, 2.4]}, "seebeck_mass_in_electron_masses": {"300 K": [2.1, 2.1, 2.1, 2.1], "600 K": [2.1, 2.1, 2.1, 2.0], "900 K": [2.0, 2.0, 2.0, 2.0]}, "highest_power_factor_over_relaxation_time_1e10_W_per_m_K2_s": {"300 K": 7.7, "600 K": 18, "900 K": 26}, "doping_at_that_power_factor_per_cm3": {"300 K": 2e+20, "600 K": 5e+20, "900 K": 7e+20}, "seebeck_coefficient_at_that_power_factor_microvolt_per_K": {"300 K": -139, "600 K": -156, "900 K": -170}, "gap_of_these_bands_eV": 6.04}, "structure": {"cell": {"a": 3.975, "b": 10.375, "c": 10.458}, "sites": [["Mg", "4c", 0, 0.185, 0.25], ["Zr", "8f", 0, 0.1369, 0.5691], ["O", "4c", 0, 0.769, 0.25], ["O", "8f", 0, 0.0486, 0.1138], ["O", "8f", 0, 0.3048, 0.069]], "relaxed_in": "r²SCAN", "starting_structure": "a calculated one from the Open Quantum Materials Database"}, "ground_state": {"method": "r²SCAN", "program": "dft", "energy_above_hull_meV_per_atom": 54, "magnetic_order": "none"}, "notes_on_the_results": {"notes": ["The bands are r²SCAN's, corrected by a fit to HSE06's own levels at 41 k-points. Near the edges the fit misses a point that is left out of it by about 6 meV, on average.", "The bands have a gap of 6.04 eV, against a gap of 4.92 eV in r²SCAN with spin–orbit coupling.", "Within 0.3 eV of their bottom, the conduction bands have minima at the zone-boundary point k = (0, 1, 0) (one valley). Here k is in the reciprocal axes of the conventional cell. Valleys with a barrier of under 15 meV between them count as one. Where two bands cross, the interpolation can make the crossing look like a valley.", "The sums count the calculated bands' states within 1.2 eV of the band edges, with BoltzTraP2's limit on the Fermi function's argument (fd._FD_XMAX) set to 60. For the second set, our script finds the mean squared velocity at each energy in bins of 0.005 meV, on up to eight randomly shifted k-meshes.", "BoltzTraP2 interpolated the bands from 763 k-points that symmetry leaves distinct, and misses further points near the edges by about 1 meV. The crystal's lattice planes lie up to 10.5 Å apart, so each k-point near a band edge was put on a line of 12 across the zone, at right angles to those planes. As a check, the sums were repeated with lines of half as many, and with a Fourier series that is smoother from one line to the next, each time with other random shifts. That changes the given tables of Seebeck coefficients and conductivities by 5% or less, with a coefficient's size taken as at least 86 μV/K and at most 500. Any that it changes by over 5%, or doesn't give, is null, as is an axis's coefficient wherever its conductivity is. So is any mass or power factor that rests on one, or itself changes by over 10%, or whose best doping isn't settled."]}, "run_times": {"this_property": ["r²SCAN+SOC single point with band energies, 11 runs (16 atoms, 48 k-points): from 12 s (bands at 11 k-points) to 93 s (bands at 94 k-points) on 16 vCPUs, summing to 8.2 min.", "Gaussian-process model of a hybrid's correction to the bands, 3 runs: 2 to 3 s each on 4 vCPUs (AMD EPYC), summing to 7 s.", "HSE06+SOC single point with band energies, 2 runs (16 atoms, 24 k-points, light settings): 2.2 min (bands at 12 k-points) and 3.3 min (bands at 18 k-points) on 16 vCPUs (AMD EPYC).", "BoltzTraP2, band interpolation and Boltzmann transport, 3 runs (16 atoms, 18 bands): from 32 s to 45 s (both of those: 763 irreducible k-points) on 4 vCPUs (Intel Xeon), summing to 1.9 min.", "BoltzTraP2, band interpolation and search for valleys (16 atoms, 18 bands, 300 irreducible k-points): 3 s on 4 vCPUs (Intel Xeon).", "Together these used 3.8 vCPU-hours."]}}